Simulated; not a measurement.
{"formula": "RbCdSnBr6", "space_group": "P-31c", "property": "Mössbauer parameters", "of": {"nucleus": "119Sn"}, "method": {"name": "r²SCAN+rVV10", "program": "dft", "known_error": "In our tests its isomer shifts missed 27 measured ones by 0.12 mm/s on average, and its splittings were typically a quarter off, and too large for tin(II)."}, "notes": ["The parameters are for atoms at rest. Velocities are for the γ ray of 23.87 keV. The splitting has the sign of eQVzz, for the excited level's tabulated quadrupole moment Q of −132 mb (Stone, IAEA, INDC(NDS)-0833, 2021).", "The hyperfine field rests on the calculated magnetic order, leaves out its orbital and dipolar parts, and isn't given as a value. At Sb in Pd₂MnSb it was 15% too large (Phys. Rev. C 13, OSTI 7362589).", "The isomer shift is against CaSnO₃ or SnO₂, from the density at the nucleus by a straight line that is fitted to the measured shifts of 27 sites. How well it ranks similar crystals hasn't been tested.", "Spin–orbit coupling is left out, which can move the gradients at and beside Sn. In our tests it moved some heavy elements' by next to nothing, and Bi's in Bi₂Se₃ by over half.", "The gradients are those of the magnetic state, whose order, uneven filling of the orbitals or slight distortion can give a site a gradient or an asymmetry that the structure's symmetry forbids.", "The remaining notes are on the crystal's structure and ground state.", "r²SCAN+rVV10 can choose the wrong magnetic order, or give one to a crystal that really has none."], "caution": "The crystal's structure or ground state is in some doubt; see the notes after the results.", "structure": {"cell": {"a": 7.163, "c": 14.647}, "sites": [["Rb", "2b", 0, 0, 0], ["Cd", "2c", "1/3", "2/3", 0.25], ["Sn", "2d", "2/3", "1/3", 0.25], ["Br", "12i", 0.0008, 0.3736, 0.1394]], "relaxed_in": "r²SCAN+rVV10", "starting_structure": "a calculated one from the Alexandria database"}, "values": {"sites": {"Sn": {"isomer_shift_mm_per_s": 2.84, "quadrupole_splitting_mm_per_s": 0.02, "Vzz_1e21_V_per_m2": -0.3, "asymmetry": 0.01, "Vzz_axis": "along c", "contact_hyperfine_field_T": null}}}, "ground_state": {"method": "r²SCAN+rVV10", "program": "dft", "energy_above_hull_meV_per_atom": 100, "magnetic_order": "antiferromagnetic"}, "notes_on_the_results": {"notes": ["At Sn the calculation gives a contact hyperfine field of size 611.8 T.", "By Löwdin's projections, Sn's valence shell holds 1.60 s and 1.68 p electrons, of which the p orbital along the axis of Vzz holds 0.56 electrons, and the two across it 0.56 each on average. These counts move charge from anions to cations, so they compare only between sites with like neighbours, and to about 0.03 electron. In our tests an imbalance of under 0.2 electron followed the gradient poorly. In a few test crystals an s electron was worth about +3.6 mm/s of shift, and a p electron −0.4.", "The remaining notes are on the crystal's structure and ground state.", "The spins lie 7.2 Å or more apart and hardly couple, so they would be paramagnetic at all but the lowest temperatures.", "In r²SCAN+rVV10, a gap as narrow as this crystal's is often half the real one, or less.", "By the formula's charges, its Sn has a partly filled s shell, so in the real crystal those ions may split into two valences, and have no moments. In our tests the lowest forms of BaBiO₃, SrBiO₃ and BiO₂ had two Bi sites and no moments."]}, "run_times": {"this_property": ["r²SCAN+rVV10 single point with electric field gradients (36 atoms, 54 k-points, spin-polarised): 38 s on 16 vCPUs (AMD EPYC).", "r²SCAN+rVV10 single point (36 atoms, 54 k-points, spin-polarised): 8.9 min on 16 vCPUs (Intel Xeon).", "Together these used 2.5 vCPU-hours."]}}